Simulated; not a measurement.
{"formula": "Pb2ScUS6", "space_group": "P2_1/c", "property": "effective masses", "method": {"name": "r²SCAN without spin–orbit coupling or phonons, as the bare bands' conductivity masses, averaged over each edge's carriers at 300 K", "program": "The DFT code and BoltzTraP2 26.3.1", "known_error": "We have no test on magnets or on bands as narrow as its holes', whose masses depend strongly on the functional, and whose real carriers often hop as small polarons."}, "notes": ["A carrier's mass is the harmonic mean over directions.", "The distance to the next band is the least at one k-point, among the states within 0.1 eV of the edge.", "The moments are held in their order, which a real crystal may have lost at 300 K. Another order, even of nearly the same energy, can halve or double a heavy mass.", "Values are capped at 50 mₑ. A heavier mass is only rough, and the interpolation's noise can make it far too light.", "In reality an actinide's 5f bands are much changed by spin–orbit coupling and by correlation, which are left out, so the figures for any edge that is made of them are only a rough guide.", "The remaining notes are on the crystal's structure and ground state.", "A partly filled 5f shell has several states in r²SCAN, and a calculation can end in one that is up to 0.1 eV per atom above the lowest, with another gap and another ranking of the magnetic orders.", "The ground state's moments on uranium are the spins alone, without the orbital moments that spin–orbit coupling brings. The real moments on uranium, and their order, may be quite different, or they may vanish.", "r²SCAN puts the filled 5f levels of uranium too high and the empty ones too low, so the real gap may be much wider than r²SCAN's.", "With spin–orbit coupling a gap in r²SCAN is usually too narrow, so it needn't be nearer the real one than the gap without.", "r²SCAN can choose the wrong magnetic order, or give one to a crystal that really has none."], "caution": "Some of these results are doubtful; see the notes after them.", "structure": {"cell": {"a": 6.812, "b": 7.21, "c": 11.965, "beta": 124.16}, "sites": [["Pb", "4e", 0.2248, 0.0717, 0.7463], ["Sc", "2a", 0, 0, 0], ["U", "2d", 0.5, 0, 0.5], ["S", "4e", 0.1339, 0.1956, 0.4468], ["S", "4e", 0.2527, 0.6936, 0.4433], ["S", "4e", 0.3596, 0.0269, 0.2474]], "relaxed_in": "r²SCAN", "starting_structure": "a calculated one from the Alexandria database"}, "values": {"electron_mass_mₑ": 2.0, "electron_masses_by_direction_mₑ": {"along c": 1.5, "along b": 1.7, "normal to the bc plane": 4.4}, "electron_density_of_states_mass_mₑ": 1.7, "effective_density_of_conduction_states_at_300_K_per_cm3": 5.7e+19, "distance_to_the_next_conduction_band_of_its_spin_eV": 0.0, "hole_mass_mₑ": "over 50", "hole_masses_by_direction_mₑ": {"along b": "over 50", "at 26° from [101]": "over 50", "at 10° from [10−1]": "over 50"}, "hole_density_of_states_mass_mₑ": 19, "effective_density_of_valence_states_at_300_K_per_cm3": 2.1e+21, "distance_to_the_next_valence_band_of_its_spin_eV": 0.0}, "ground_state": {"method": "r²SCAN", "program": "dft", "energy_above_hull_meV_per_atom": 18, "magnetic_order": "antiferromagnetic"}, "notes_on_the_results": {"notes": ["Holes: 71 mₑ along b, 92 at 26° from [101] and 210 at 10° from [10−1], with a harmonic mean of 100. Their density-of-states mass, with all bands and valleys, is 19.0 mₑ. At the edge's own wavevector, the next band of its spin lies 0.02 eV lower. Among the states within 0.1 eV of the edge, that vertical distance falls to zero.", "HSE06 puts a band edge in another valley, so the masses may differ from these.", "The magnetic cell is twice as large as the crystal's primitive cell. That folds the bands, so the next band can be the same one, brought from another wavevector.", "The remaining notes are on the crystal's structure and ground state.", "The ground state's band edges weren't searched for again with spin–orbit coupling, so its gap with that may be too wide."]}, "run_times": {"this_property": ["r²SCAN single point with band energies, 9 runs (40 atoms, 48 k-points, spin-polarised): from 63 s (bands at 1 k-point) to 6.5 min (bands at 160 k-points) on 16 vCPUs, summing to 28 min.", "BoltzTraP2, band interpolation and Boltzmann transport (40 atoms, 36 bands, 396 irreducible k-points): 8 s on 4 vCPUs (AMD EPYC).", "Together these used 7.4 vCPU-hours."]}}